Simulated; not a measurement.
{"formula": "LaRhTiO6", "space_group": "C2", "property": "band gap", "method": {"name": "HSE06, without phonons or spin–orbit coupling", "program": "dft", "known_error": "In our one test on a magnet of a 4d or 5d metal HSE06's gap was about 2 eV wider than the measured one, and in 44 magnetic insulators of 3d metals it missed by 0.7 eV on average."}, "notes": ["The least direct gap is taken within one spin.", "HSE06's band edges were sought on its k-mesh, at points where the ground state's bands lie at or near their edges, and where its own levels pointed to a narrower gap. So a place that symmetry doesn't fix is usually taken from those bands, and is only rough.", "Coordinates of k are in the reciprocal axes of the conventional cell.", "The remaining notes are on the crystal's structure and ground state.", "r²SCAN can choose the wrong magnetic order, or give one to a crystal that really has none."], "caution": "Some of these results are doubtful; see the notes after them.", "values": {"band_gap_eV": 1.73, "gap_type": "indirect, but nearly direct", "valence_top_at": "near k = (0.67, 0, 0.25)", "conduction_bottom_at": "zone-boundary point k = (1, 0, −0.5)", "least_direct_gap_eV": 1.75, "least_direct_gap_at": "near k = (0.21, 0, 0.33)"}, "structure": {"cell": {"a": 11.25, "b": 8.708, "c": 5.234, "beta": 114.89}, "sites": [["La", "2a", 0, 0, 0], ["La", "2b", 0, 0.4039, 0.5], ["Rh", "4c", 0.2465, 0.7822, 0.7167], ["Ti", "4c", 0.2255, 0.6261, 0.1942], ["O", "4c", 0.1379, 0.2376, 0.8919], ["O", "4c", 0.143, 0.157, 0.3978], ["O", "4c", 0.1429, 0.462, 0.2809], ["O", "4c", 0.1442, 0.7879, 0.2871], ["O", "4c", 0.1448, 0.6166, 0.7904], ["O", "4c", 0.1483, 0.9359, 0.7801]], "relaxed_in": "r²SCAN", "starting_structure": "a calculated one from the Alexandria database"}, "ground_state": {"method": "r²SCAN", "program": "dft", "energy_above_hull_meV_per_atom": 92, "band_gap_eV": 0.45, "magnetic_order": "ferromagnetic", "kind_of_order_is_decided_in_this_method": false}, "notes_on_the_results": {"notes": ["Both edges belong to the minority spin.", "HSE06 can hold up moments and open a false gap in a compound of a 4d or 5d metal that is really a metal, as many ruthenates and molybdates are.", "The remaining notes are on the crystal's structure and ground state.", "The crystal's relaxation began in space group P312 with 9 atoms in the primitive cell, and didn't keep that symmetry.", "The magnetic order is undecided, since an order that lay near or below parallel spins in rougher runs has no final run on this structure.", "The ground state leaves out spin–orbit coupling, which is strong on Rh, and can change or remove the moments, and with them the order and any gap."]}, "run_times": {"this_property": ["HSE06 single point with band energies (18 atoms, 36 k-points, bands at 8 k-points, spin-polarised): 74 s on 16 vCPUs (AMD EPYC)."]}}